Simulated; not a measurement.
{"formula": "Li2EuSiO4", "space_group": "I-42m", "property": "Mössbauer parameters", "of": {"nucleus": "151Eu"}, "method": {"name": "r²SCAN", "program": "dft", "known_error": "In our tests its isomer shifts missed 26 measured ones by 1.3 mm/s on average, of a range of 14."}, "notes": ["The parameters are for atoms at rest. Velocities are for the γ ray of 21.54 keV. The coupling is eQVzz, for the ground level's tabulated quadrupole moment Q of +903 mb (Stone, IAEA, INDC(NDS)-0833, 2021).", "The isomer shift is against EuF₃, from the density at the nucleus by a straight line that is fitted to the measured shifts of 26 sites. It spreads the shifts of Eu(II) about half as widely again as they are measured. For Eu(III) it has held only in oxides and a fluoride. Beside Cl and Br, r²SCAN left that ion partly divalent, and its shift 4 mm/s too low. We haven't compared this nucleus's calculated couplings with measured ones.", "Spin–orbit coupling is left out, which can move the gradients at and beside Eu. In our tests it moved some heavy elements' by next to nothing, and Bi's in Bi₂Se₃ by over half.", "The gradients are those of the magnetic state, whose order, uneven filling of the orbitals or slight distortion can give a site a gradient or an asymmetry that the structure's symmetry forbids.", "The remaining notes are on the crystal's structure and ground state.", "r²SCAN can make the volume of a compound of divalent Eu 5% too small.", "r²SCAN puts europium's filled 4f states too high, so the real gap may be much wider than r²SCAN's.", "r²SCAN can choose the wrong magnetic order, or give one to a crystal that really has none."], "structure": {"cell": {"a": 5.148, "c": 6.671}, "sites": [["Li", "4d", 0, 0.5, 0.25], ["Eu", "2a", 0, 0, 0], ["Si", "2b", 0, 0, 0.5], ["O", "8i", 0.1837, 0.1837, 0.3569]], "relaxed_in": "r²SCAN", "starting_structure": "a calculated one from the Open Quantum Materials Database"}, "values": {"sites": {"Eu": {"isomer_shift_mm_per_s": -12.9, "quadrupole_coupling_mm_per_s": -0.54, "Vzz_1e21_V_per_m2": -0.43, "asymmetry": 0, "Vzz_axis": "along c"}}}, "ground_state": {"method": "r²SCAN", "program": "dft", "energy_above_hull_meV_per_atom": 5, "magnetic_order": "ferromagnetic"}, "notes_on_the_results": {"notes": ["No hyperfine field is given, since in our tests at Eu and Gd its contact part was 3 to 8 times the whole measured field.", "The remaining notes are on the crystal's structure and ground state.", "The crystal lies 5 meV per atom above another structure of this formula, one from the Materials Project in space group P3_121."]}, "run_times": {"this_property": ["r²SCAN single point with electric field gradients (8 atoms, 8×8×8 k-mesh, spin-polarised): 57 s on 4 vCPUs (Intel Xeon)."]}}